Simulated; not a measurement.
{"formula": "NaBF4", "space_group": "Cmcm", "property": "relaxed structure and ground state", "method": {"name": "AM05", "program": "VASP 6.6.1", "in_general": "The crystal is relaxed with density functional theory in VASP, a plane-wave PAW code, using AM05, a GGA functional, with spin. DFT starts from a learned potential's guess (PET-MAD or PET-OMat) where that lies near the starting structure, and from the starting structure too where the guess goes far. A few collinear magnetic orders are tried wherever a moment survives, and the relaxation keeps the starting symmetry unless such an order lowers it. All this is at 0 K, for perfectly ordered crystals, without zero-point energy, spin–orbit coupling, a Hubbard U or long-range dispersion forces. VASP gives the energies, forces and stresses, and our own optimiser moves the atoms and the cell, with the stress corrected for the finite cutoff."}, "structure": {"cell": {"a": 6.991, "b": 6.326, "c": 6.973}, "sites": [["Na", "4c", 0, 0.157, 0.25], ["B", "4c", 0, 0.6633, 0.25], ["F", "8f", 0, 0.2055, 0.5866], ["F", "8g", 0.1634, 0.534, 0.25]], "relaxed_in": "AM05", "starting_structure": "a measured one from the Crystallography Open Database", "before_relaxation": {"space_group": "Cmcm", "cell": {"a": 6.837, "b": 6.262, "c": 6.792}, "sites": [["Na", "4c", 0, 0.1552, 0.25], ["B", "4c", 0, 0.6608, 0.25], ["F", "8f", 0, 0.208, 0.5846], ["F", "8g", 0.1644, 0.5312, 0.25]]}}, "values": {"volume_Å3_per_atom": 12.85, "density_g_per_cm3": 2.36, "band_gap_eV": 7.93, "least_direct_gap_eV": 8.14, "magnetic_order": "none"}, "measured": ["Measured at an unlisted temperature: a = 6.837 Å, b = 6.262 Å and c = 6.792 Å (Brunton, Acta Crystallographica B, 1968; COD 9007507). The relaxed volume is 6.0% larger. In the measured cell, the relaxed fractional coordinates put every atom within 0.03 Å of its measured place."], "notes_on_the_results": {"notes": ["Relaxed NaBF₄: space group Cmcm, 12 atoms in the primitive cell, 12.85 Å³ per atom, 2.36 g/cm³", "Neighbours: Na has 8 F at 2.37 to 2.64 Å. B has 4 F (2 at 1.40 and 2 at 1.41 Å). F1 has 1 B at 1.41 Å and 2 Na at 2.37 and 2.56 Å. F2 has 1 B at 1.40 Å and 2 Na at 2.48 and 2.64 Å.", "Elemental F couldn't be calculated in AM05, so there is no formation energy.", "Magnetism: no moments survive from a start with parallel spins.", "Band gap (AM05): 7.93 eV, indirect, from the zone-boundary point k = (1, 0, 0) to Γ. The least direct gap is 8.14 eV, at Γ. Here k is in the reciprocal axes of the conventional cell."]}, "run_times": {"this_calculation": ["VASP, AM05 single point, 2 runs (12 atoms): 23 s (32 k-points, spin-polarised, light settings) and 38 s (144 k-points) on 16 vCPUs.", "The learned potential PET-OMat, finite-difference Hessian to precondition DFT's relaxation (12 atoms): 9 s on 4 vCPUs (AMD EPYC).", "VASP, AM05 relaxation (12 atoms, 32 k-points, 5 steps): 1.7 min on 16 vCPUs (AMD EPYC).", "VASP, AM05 single point with band energies (12 atoms, 72 k-points, bands at 99 k-points): 44 s on 16 vCPUs (Intel Xeon).", "Together these used 56 vCPU-minutes."]}}